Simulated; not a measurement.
{"formula": "LaRuSbO", "space_group": "P4/nmm", "property": "Mössbauer parameters", "of": {"nucleus": "121Sb"}, "method": {"name": "r²SCAN", "program": "dft", "known_error": "In our tests its isomer shifts missed 16 measured ones by 0.5 mm/s on average, and its quadrupole couplings missed 83 measured ones of various elements, three of them Sb's, by 10% in the median."}, "notes": ["The parameters are for atoms at rest. Velocities are for the γ ray of 37.13 keV. The coupling is eQVzz, for the ground level's tabulated quadrupole moment Q of −543 mb (Stone, IAEA, INDC(NDS)-0833, 2021).", "The isomer shift is against InSb, from the density at the nucleus by a straight line that is fitted to the measured shifts of 16 sites. In our tests that line put InSb itself at +0.47 mm/s, and not at zero. How well it ranks similar crystals hasn't been tested.", "Spin–orbit coupling is left out, which can move the gradients at and beside Sb. In our tests it moved some heavy elements' by next to nothing, and Bi's in Bi₂Se₃ by over half."], "values": {"sites": {"Sb": {"isomer_shift_mm_per_s": 1.43, "quadrupole_coupling_mm_per_s": 2.77, "Vzz_1e21_V_per_m2": -6.31, "asymmetry": 0, "Vzz_axis": "along c"}}}, "structure": {"origin_choice": 2, "cell": {"a": 4.257, "c": 8.922}, "sites": [["La", "2c", 0.25, 0.25, 0.3727], ["Ru", "2a", 0.75, 0.25, 0], ["Sb", "2c", 0.25, 0.25, 0.8377], ["O", "2b", 0.75, 0.25, 0.5]], "relaxed_in": "r²SCAN", "starting_structure": "a calculated one from the Alexandria database"}, "ground_state": {"method": "r²SCAN", "program": "dft", "energy_above_hull_meV_per_atom": 21, "magnetic_order": "none"}, "notes_on_the_results": {"notes": ["By Löwdin's projections, Sb's valence shell holds 1.54 s and 3.45 p electrons, of which the p orbital along the axis of Vzz holds 1.18 electrons, and the two across it 1.13 each on average. These counts move charge from anions to cations, so they compare only between sites with like neighbours, and to about 0.03 electron. In our tests an imbalance of under 0.2 electron followed the gradient poorly. In a few test crystals an s electron was worth about −19 mm/s of shift, and a p electron +1."]}, "run_times": {"this_property": ["r²SCAN single point with electric field gradients (8 atoms, 2,352 k-points): 12 s on 16 vCPUs (AMD EPYC).", "r²SCAN single point with electric field gradients (8 atoms, 1,152 k-points): 24 s on 4 vCPUs (AMD EPYC).", "r²SCAN single point (8 atoms, 512 k-points): 17 s on 4 vCPUs (AMD EPYC).", "Together these used 5.9 vCPU-minutes."]}}